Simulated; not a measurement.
{"material": "amorphous Hf₀.₉Sr₀.₁O₁.₉ on monolayer MoS₂", "family": "amorphous insulators on monolayer channels", "design": {"channel": "MoS2", "host": "Hf", "guest": "Sr", "share": 0.1, "nitrogen": 0}, "what": "one periodic stack of amorphous Hf₀.₉Sr₀.₁O₁.₉ and monolayer MoS₂, with two interfaces", "formula": "Hf34Mo12Sr4H8O76S24", "method": "A stack is periodic, with one perfect trigonal prismatic sheet of 12 formula units between the two faces of a film of the insulator. The film was melted and quenched alone by the learned potential PET-MAD, with every mass set to 25 u, and four hydrogens on each face, which extra anions balance (two H₂O in an oxide). Restraints kept it within 21 Å, the anions apart, and each hydrogen on an anion near its face. That potential, with D3's dispersion, laid the sheet on the film and set the stack's height. Then r²SCAN+rVV10 relaxed its atoms for up to about eight steps at Γ, and r²SCAN at one other k-point lined up the sheet and the film's middle by the potentials at their atoms. The insulator's edges are medians over 6 cells of the glass alone, which PET-MAD quenched and r²SCAN relaxed. They are from PBE0 with 1/ε∞ of exact exchange, in one snapshot of PET-MAD's zero-point and 300 K vibrations. The sheet is cut from the 2H crystal, as r²SCAN+rVV10 relaxes that. Its edges are the free sheet's in HSE06, each moved as spin–orbit coupling moves r²SCAN's. The code is our DFT code, but for the crystal, the spin–orbit shifts and the glass's ε∞, which are VASP's.", "check_against_measurements": {"summary": "This method failed its check, against 20 barriers for holes by photoemission on MoS₂ and WS₂ of one or more layers. A change of insulator was 1.31 eV off (root mean square), where 0.5 was allowed and predicting no change gives 1.28. The values were 1.0 eV off, and the worst, one each of TiO₂ and ZnO, 2.5 eV. Three changes of channel on silica were 0.95 eV off, against 0.57. Six conduction edges by internal photoemission were from 0.4 eV too low to 1.4 eV too high. These figures are from before hydrogen was tethered to the anions in the melt. The channel's gap, which the barrier for electrons subtracts, is unchecked, as are the density, the permittivity and the bonds.", "properties": {}}, "caveats": ["The barriers rest on the dipoles of the film's faces, which the potential and the assumed amount of hydrogen set, and the standard errors leave that out. The potential feels no long-range field, and nothing keeps a film unpolarised. So a stack's barriers are for the film's middle, between faces whose own can differ by 2 eV. An insulator that is grown on a sheet may meet it quite differently, and its screening of the sheet's gap isn't included.", "A stack has a gap if r²SCAN gives it over 0.3 eV at its one k-point. The others are averaged in, and the mean is unsound if they are the majority.", "By our own rule, a cell is partly crystallised if its cations' strongest Bragg peak is over half a perfect crystal's. Glassy ones have 0.15 to 0.4 of it, and some lie between.", "The hybrid's gaps of these glasses can miss those of real films by about 2 eV either way. Silica's is 9.9 eV against a measured 8.9 (Afanas'ev and Stesmans, 2000).", "The quick quench leaves defects in some films, such as molecules of water, or silicon with under four anions."], "against_photoemission": "This very pair wasn't compared. In the check's HfO₂ on multilayer MoS₂, the barrier for holes is 0.19 eV above the median of 2 series of measurements (whose values span 0.2 eV). This design may miss by another amount.", "this_stack": {"electron_barrier_ev": 2.69, "hole_barrier_ev": 1.352, "r2scan_gap_at_one_k_point_ev": 2.118}, "mean_of_all_stacks": {"electron_barrier_ev": 2.773, "hole_barrier_ev": 1.268, "percent_with_a_gap": 100.0}, "partly_crystallised": false, "strongest_bragg_peak_of_the_cations": 0.238, "closest_pair_across_without_hydrogen": {"atoms": "S–O", "angstrom": 2.92}, "hydrogens_on_no_anion": 0, "oxygens_with_two_or_more_hydrogens": 1, "quench_ps": 14.1, "structure_from_learned_potential": {"lattice_angstrom": [[11.0, 0.0, 0.0], [-5.5, 9.526, 0.0], [0.0, 0.0, 24.384]], "sites_fractional": [["Mo", 0.1612, 0.6493, 0.049], ["S", 0.8291, 0.3169, 0.9861], ["S", 0.8293, 0.3177, 0.1136], ["Mo", 0.3286, 0.9847, 0.0494], ["S", 0.9949, 0.6485, 0.9851], ["S", 0.9962, 0.6505, 0.1129], ["Mo", 0.1617, 0.1509, 0.0499], ["S", 0.8289, 0.817, 0.9849], ["S", 0.8291, 0.8154, 0.1115], ["Mo", 0.3274, 0.483, 0.05], ["S", 0.9963, 0.1515, 0.986], ["S", 0.9947, 0.1505, 0.1136], ["Mo", 0.4954, 0.8173, 0.049], ["S", 0.1623, 0.4832, 0.9856], ["S", 0.1618, 0.4847, 0.1135], ["Mo", 0.495, 0.3173, 0.0501], ["S", 0.1628, 0.9857, 0.9855], ["S", 0.1613, 0.983, 0.1129], ["Mo", 0.6625, 0.649, 0.0489], ["S", 0.3279, 0.3173, 0.9867], ["S", 0.328, 0.3178, 0.1139], ["Mo", 0.8298, 0.9841, 0.0493], ["S", 0.4949, 0.6474, 0.9862], ["S", 0.4963, 0.6514, 0.1128], ["Mo", 0.6627, 0.1516, 0.0498], ["S", 0.3268, 0.818, 0.9857], ["S", 0.3284, 0.817, 0.1127], ["Mo", 0.8293, 0.4832, 0.0496], ["S", 0.4961, 0.1518, 0.9862], ["S", 0.4952, 0.1505, 0.1136], ["Mo", 0.996, 0.8161, 0.0485], ["S", 0.6622, 0.4819, 0.9858], ["S", 0.6632, 0.4846, 0.1134], ["Mo", 0.9958, 0.3175, 0.0497], ["S", 0.6637, 0.9862, 0.986], ["S", 0.6623, 0.9838, 0.113], ["Hf", 0.4421, 0.1058, 0.407], ["O", 0.3044, 0.6726, 0.7934], ["Hf", 0.7033, 0.9867, 0.5961], ["Hf", 0.183, 0.6682, 0.6394], ["O", 0.0575, 0.4364, 0.624], ["O", 0.613, 0.9197, 0.6781], ["Hf", 0.3366, 0.3985, 0.4224], ["O", 0.484, 0.9446, 0.3943], ["O", 0.4459, 0.6268, 0.438], ["O", 0.7558, 0.752, 0.3221], ["Sr", 0.6971, 0.143, 0.7695], ["O", 0.0188, 0.2362, 0.4629], ["Hf", 0.4627, 0.0904, 0.6485], ["Hf", 0.8806, 0.3187, 0.4403], ["O", 0.9577, 0.8988, 0.4521], ["Hf", 0.3304, 0.2523, 0.5539], ["O", 0.5176, 0.4662, 0.3785], ["O", 0.3046, 0.5924, 0.6885], ["Hf", 0.63, 0.9904, 0.4549], ["O", 0.8923, 0.4224, 0.8279], ["O", 0.66, 0.259, 0.4009], ["O", 0.9599, 0.3368, 0.7318], ["O", 0.1187, 0.0223, 0.2488], ["Hf", 0.6808, 0.4579, 0.4183], ["O", 0.2306, 0.4807, 0.3837], ["Sr", 0.029, 0.9403, 0.5888], ["O", 0.1849, 0.1461, 0.7849], ["O", 0.846, 0.1867, 0.6139], ["O", 0.8601, 0.7053, 0.5484], ["O", 0.8698, 0.0439, 0.7589], ["O", 0.142, 0.2431, 0.5793], ["Hf", 0.6203, 0.2431, 0.528], ["Hf", 0.9377, 0.6888, 0.713], ["O", 0.3792, 0.1149, 0.7306], ["Sr", 0.4347, 0.567, 0.833], ["Hf", 0.0817, 0.5272, 0.7893], ["O", 0.003, 0.1471, 0.3362], ["Hf", 0.9604, 0.0697, 0.4132], ["Hf", 0.0519, 0.2294, 0.7635], ["O", 0.06, 0.7119, 0.4778], ["O", 0.2762, 0.1033, 0.6309], ["O", 0.7999, 0.118, 0.4088], ["O", 0.6605, 0.5584, 0.8494], ["Hf", 0.4217, 0.6399, 0.5214], ["O", 0.393, 0.3293, 0.8583], ["O", 0.1559, 0.7617, 0.5719], ["O", 0.8392, 0.9071, 0.2205], ["O", 0.0731, 0.4738, 0.27], ["O", 0.6, 0.8634, 0.5239], ["O", 0.557, 0.054, 0.5868], ["O", 0.2031, 0.1942, 0.4049], ["O", 0.7144, 0.8698, 0.4274], ["O", 0.0444, 0.9274, 0.3464], ["O", 0.1556, 0.2515, 0.6932], ["O", 0.9476, 0.6782, 0.2629], ["O", 0.5776, 0.7472, 0.757], ["O", 0.15, 0.3956, 0.8116], ["Hf", 0.9799, 0.556, 0.3134], ["O", 0.7772, 0.3945, 0.5845], ["O", 0.4807, 0.048, 0.4878], ["O", 0.4646, 0.9391, 0.7808], ["O", 0.4678, 0.7232, 0.34], ["O", 0.8071, 0.901, 0.6331], ["O", 0.7833, 0.4313, 0.4829], ["O", 0.7546, 0.1707, 0.5056], ["O", 0.3433, 0.8665, 0.6654], ["O", 0.0351, 0.8997, 0.6954], ["O", 0.7561, 0.6856, 0.699], ["O", 0.9169, 0.6769, 0.7929], ["O", 0.7967, 0.4663, 0.7202], ["Hf", 0.9478, 0.5799, 0.5437], ["O", 0.8688, 0.0138, 0.5364], ["O", 0.256, 0.3214, 0.2943], ["Hf", 0.4327, 0.7862, 0.7255], ["Hf", 0.2385, 0.4234, 0.6388], ["Hf", 0.3305, 0.7137, 0.3927], ["O", 0.1285, 0.6904, 0.85], ["Hf", 0.9765, 0.2443, 0.5466], ["Hf", 0.3779, 0.1667, 0.8136], ["Hf", 0.0324, 0.7894, 0.4076], ["O", 0.9999, 0.4268, 0.5121], ["O", 0.2384, 0.0516, 0.5271], ["Hf", 0.3429, 0.8378, 0.8445], ["Hf", 0.26, 0.8834, 0.5041], ["O", 0.5938, 0.6442, 0.5474], ["Sr", 0.6536, 0.5344, 0.6185], ["O", 0.6529, 0.2099, 0.6811], ["O", 0.5882, 0.2753, 0.8085], ["O", 0.3253, 0.0056, 0.8602], ["O", 0.4741, 0.7896, 0.8825], ["O", 0.9604, 0.394, 0.368], ["Hf", 0.8546, 0.3659, 0.6586], ["Hf", 0.6105, 0.6938, 0.3768], ["O", 0.7058, 0.6389, 0.4466], ["Hf", 0.1074, 0.3592, 0.3214], ["Hf", 0.1972, 0.088, 0.7049], ["Hf", 0.7543, 0.8645, 0.7122], ["Hf", 0.2051, 0.1348, 0.3213], ["Hf", 0.7568, 0.4722, 0.8022], ["O", 0.2419, 0.9373, 0.4255], ["O", 0.298, 0.6063, 0.5853], ["Hf", 0.7623, 0.792, 0.5031], ["O", 0.399, 0.4105, 0.6152], ["O", 0.1487, 0.6999, 0.3601], ["O", 0.1046, 0.6464, 0.7208], ["O", 0.8709, 0.5894, 0.3806], ["Hf", 0.9232, 0.8398, 0.2759], ["O", 0.3342, 0.4139, 0.5041], ["O", 0.3365, 0.7544, 0.478], ["O", 0.5049, 0.2583, 0.5874], ["O", 0.384, 0.1406, 0.336], ["O", 0.7574, 0.3738, 0.2979], ["O", 0.4931, 0.2914, 0.4718], ["O", 0.9606, 0.6045, 0.6346], ["H", 0.7151, 0.3044, 0.3276], ["H", 0.6835, 0.3707, 0.2757], ["H", 0.7411, 0.8777, 0.2198], ["H", 0.118, 0.0667, 0.2149], ["H", 0.5189, 0.8234, 0.9175], ["H", 0.4806, 0.3708, 0.8784], ["H", 0.7328, 0.6498, 0.8614], ["H", 0.0525, 0.7114, 0.8473]]}, "structure_after_r2scan": {"lattice_angstrom": [[11.0, 0.0, 0.0], [-5.5, 9.526, 0.0], [0.0, 0.0, 24.384]], "sites_fractional": [["Mo", 0.151, 0.5916, 0.0517], ["S", 0.8183, 0.2586, 0.9876], ["S", 0.8192, 0.2598, 0.1159], ["Mo", 0.3186, 0.926, 0.0521], ["S", 0.9849, 0.5913, 0.9872], ["S", 0.9847, 0.5918, 0.1158], ["Mo", 0.1518, 0.0919, 0.0518], ["S", 0.8192, 0.7588, 0.9869], ["S", 0.8184, 0.7566, 0.1149], ["Mo", 0.318, 0.4251, 0.0515], ["S", 0.9857, 0.092, 0.9877], ["S", 0.9851, 0.0919, 0.1158], ["Mo", 0.4845, 0.7585, 0.0517], ["S", 0.1514, 0.4252, 0.9873], ["S", 0.1518, 0.4253, 0.1158], ["Mo", 0.4849, 0.2585, 0.0518], ["S", 0.1524, 0.9258, 0.9876], ["S", 0.151, 0.9244, 0.1159], ["Mo", 0.6517, 0.5918, 0.0507], ["S", 0.3178, 0.2578, 0.9879], ["S", 0.3184, 0.2591, 0.1159], ["Mo", 0.8196, 0.9248, 0.0518], ["S", 0.4841, 0.592, 0.987], ["S", 0.4853, 0.5919, 0.1153], ["Mo", 0.6521, 0.093, 0.0522], ["S", 0.3171, 0.7594, 0.9884], ["S", 0.3179, 0.7583, 0.1159], ["Mo", 0.8185, 0.4255, 0.0514], ["S", 0.4857, 0.0922, 0.9879], ["S", 0.4853, 0.0927, 0.1163], ["Mo", 0.9851, 0.7579, 0.0512], ["S", 0.6512, 0.4244, 0.9871], ["S", 0.652, 0.4261, 0.1154], ["Mo", 0.9853, 0.2588, 0.0516], ["S", 0.6536, 0.9269, 0.9889], ["S", 0.652, 0.9249, 0.1156], ["Hf", 0.4272, 0.107, 0.3919], ["O", 0.3093, 0.6963, 0.7913], ["Hf", 0.7095, 0.0052, 0.5973], ["Hf", 0.1948, 0.6915, 0.6374], ["O", 0.0677, 0.4642, 0.6256], ["O", 0.6236, 0.9408, 0.6774], ["Hf", 0.3318, 0.4167, 0.4208], ["O", 0.4761, 0.9547, 0.3883], ["O", 0.4381, 0.6448, 0.4363], ["O", 0.7687, 0.8014, 0.3293], ["Sr", 0.7117, 0.1675, 0.7732], ["O", 0.0085, 0.2316, 0.457], ["Hf", 0.4714, 0.1108, 0.6504], ["Hf", 0.8833, 0.328, 0.4415], ["O", 0.9479, 0.9092, 0.4483], ["Hf", 0.3513, 0.282, 0.5541], ["O", 0.5163, 0.4855, 0.3798], ["O", 0.3206, 0.6162, 0.6861], ["Hf", 0.6049, 0.9972, 0.4591], ["O", 0.8878, 0.4271, 0.8259], ["O", 0.6229, 0.2815, 0.393], ["O", 0.9664, 0.3554, 0.7308], ["O", 0.0971, 0.0373, 0.2451], ["Hf", 0.6733, 0.4714, 0.4257], ["O", 0.2216, 0.4917, 0.3815], ["Sr", 0.04, 0.9552, 0.5895], ["O", 0.1979, 0.1745, 0.7856], ["O", 0.8586, 0.2057, 0.612], ["O", 0.8677, 0.7197, 0.5455], ["O", 0.8812, 0.0649, 0.7581], ["O", 0.1536, 0.2655, 0.5782], ["Hf", 0.6306, 0.2644, 0.5334], ["Hf", 0.9522, 0.7103, 0.7115], ["O", 0.3857, 0.1332, 0.7315], ["Sr", 0.4381, 0.5813, 0.8289], ["Hf", 0.0832, 0.5517, 0.7901], ["O", 0.9997, 0.1573, 0.3396], ["Hf", 0.9129, 0.0575, 0.4089], ["Hf", 0.0617, 0.2537, 0.7638], ["O", 0.0693, 0.7293, 0.4758], ["O", 0.2819, 0.1206, 0.6321], ["O", 0.7716, 0.1285, 0.408], ["O", 0.6733, 0.5878, 0.8425], ["Hf", 0.4281, 0.6579, 0.5204], ["O", 0.4043, 0.35, 0.8604], ["O", 0.1691, 0.7846, 0.5688], ["O", 0.8118, 0.8912, 0.2169], ["O", 0.0609, 0.4844, 0.2697], ["O", 0.6064, 0.8804, 0.5276], ["O", 0.5587, 0.0697, 0.5857], ["O", 0.2493, 0.2167, 0.3996], ["O", 0.7029, 0.8857, 0.4294], ["O", 0.0503, 0.9369, 0.3424], ["O", 0.1675, 0.2779, 0.6937], ["O", 0.9303, 0.6844, 0.2639], ["O", 0.5868, 0.7672, 0.7563], ["O", 0.1559, 0.4214, 0.8112], ["Hf", 0.9678, 0.565, 0.3145], ["O", 0.7912, 0.4192, 0.5848], ["O", 0.4829, 0.0864, 0.4806], ["O", 0.4807, 0.9611, 0.7819], ["O", 0.4626, 0.7321, 0.3378], ["O", 0.8061, 0.9051, 0.6312], ["O", 0.7962, 0.441, 0.4806], ["O", 0.7527, 0.1788, 0.5064], ["O", 0.3529, 0.8868, 0.666], ["O", 0.0434, 0.9223, 0.6973], ["O", 0.7677, 0.7043, 0.7045], ["O", 0.944, 0.6825, 0.7919], ["O", 0.8036, 0.4854, 0.7164], ["Hf", 0.9621, 0.5999, 0.5422], ["O", 0.8783, 0.0278, 0.5373], ["O", 0.2399, 0.3292, 0.2894], ["Hf", 0.4429, 0.808, 0.7248], ["Hf", 0.2462, 0.4444, 0.6373], ["Hf", 0.3294, 0.7305, 0.3898], ["O", 0.1435, 0.7014, 0.8576], ["Hf", 0.9843, 0.2492, 0.5431], ["Hf", 0.3837, 0.1845, 0.8145], ["Hf", 0.0281, 0.8022, 0.4058], ["O", 0.0101, 0.4351, 0.5111], ["O", 0.25, 0.0777, 0.5276], ["Hf", 0.3564, 0.8562, 0.8445], ["Hf", 0.2682, 0.9125, 0.5012], ["O", 0.596, 0.658, 0.5475], ["Sr", 0.6668, 0.5587, 0.6201], ["O", 0.6653, 0.2223, 0.6817], ["O", 0.5924, 0.2953, 0.8072], ["O", 0.3305, 0.0202, 0.8598], ["O", 0.4839, 0.8026, 0.882], ["O", 0.9491, 0.4016, 0.3679], ["Hf", 0.8651, 0.3817, 0.6588], ["Hf", 0.6072, 0.7079, 0.3774], ["O", 0.6985, 0.6583, 0.4474], ["Hf", 0.0984, 0.3703, 0.3199], ["Hf", 0.2061, 0.1121, 0.7053], ["Hf", 0.7639, 0.8841, 0.7121], ["Hf", 0.1999, 0.1459, 0.3191], ["Hf", 0.7626, 0.4895, 0.7983], ["O", 0.2374, 0.9514, 0.4232], ["O", 0.3031, 0.6253, 0.5829], ["Hf", 0.7656, 0.8077, 0.5049], ["O", 0.41, 0.4336, 0.6155], ["O", 0.1418, 0.7093, 0.3593], ["O", 0.1137, 0.6605, 0.7185], ["O", 0.8622, 0.6036, 0.382], ["Hf", 0.9173, 0.8524, 0.2743], ["O", 0.3326, 0.4338, 0.5026], ["O", 0.37, 0.8033, 0.4768], ["O", 0.5171, 0.2769, 0.5953], ["O", 0.367, 0.124, 0.3193], ["O", 0.7494, 0.3866, 0.2954], ["O", 0.5234, 0.3502, 0.4926], ["O", 0.9754, 0.6397, 0.6326], ["H", 0.6948, 0.33, 0.3275], ["H", 0.6854, 0.3964, 0.2714], ["H", 0.7203, 0.8781, 0.2245], ["H", 0.0887, 0.086, 0.2138], ["H", 0.549, 0.8431, 0.9122], ["H", 0.4942, 0.3924, 0.879], ["H", 0.7461, 0.6835, 0.8491], ["H", 0.0691, 0.7235, 0.8614]]}, "definitions": "The barrier for holes is the channel's valence edge less the insulator's, and that for electrons is the insulator's conduction edge less the channel's. By our own rule, the glass's valence edge passes over one filled level for every 20 anions, which in oxides usually puts it 0.2 to 0.7 eV under the highest, and with nitrogen can put it further. Its conduction edge passes over up to as many empty levels that are spread over fewer than ten atoms.", "run_times": ["r²SCAN and HSE06 on the channel in our DFT code, 2 runs (3 to 12 atoms): 8 to 30 s each on 16 vCPUs (AMD EPYC, Intel Xeon).", "melt, quench and vibrations of the glass with PET-MAD, 6 runs (99 atoms): 795 to 2,281 s each on 4 vCPUs (AMD EPYC, Intel Xeon).", "r²SCAN relaxation of the glass in our DFT code, 6 runs (99 atoms): 167 to 501 s each on 16 vCPUs (AMD EPYC, Intel Xeon).", "levels of the glass in our DFT code, once with HSE06 and twice with dielectric-dependent PBE0, 6 runs (99 atoms): 521 to 1,054 s each on 16 vCPUs (AMD EPYC).", "melt and quench of the film with PET-MAD, 16 runs (122 atoms): 1,901 to 2,333 s each on 4 vCPUs (AMD EPYC).", "relaxation of the sheet on the film with PET-MAD and D3, 16 runs (158 atoms): 383 to 559 s each on 4 vCPUs (AMD EPYC).", "r²SCAN+rVV10 relaxation of the stack in our DFT code, 15 runs (158 atoms): 84 to 326 s each on 16 vCPUs (AMD EPYC, Intel Xeon).", "r²SCAN+rVV10 relaxation of the stack in our DFT code, with no result as it stopped with an error, 2 runs: 316 to 386 s each on 16 vCPUs (AMD EPYC, Intel Xeon)."]}